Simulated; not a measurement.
{"formula": "Pt3In2Ga2", "space_group": "C2/m", "property": "orbital make-up of the electronic states", "method": {"name": "r²SCAN, with Löwdin's projections of the states", "program": "our DFT code", "known_error": "In our tests on 61 crystals, our DFT code and VASP agreed within 0.05 eV on a centre and 1 point on a share nine times in ten, but another choice of orbitals often changes a share by 10 to 60% of itself, and typically moves a centre by 0.1 eV, or by 0.3 for an early metal's d and 0.7 for a metal's p."}, "notes": ["Our DFT code projects the states on free atoms' orbitals, made orthogonal by Löwdin's method, and our own script averages over energy, so counts and shares are approximate.", "A shell's centre is the mean energy of the middle 80% of its filled states, over all its element's atoms, and its marks are the means around their 10% and 90% points. Its count includes its share of the bonds, so a formally empty shell has one too.", "Energies are from the Fermi level, and states are counted down to −12 eV, or −17 for In 5s, In 5p, Ga 4s and Ga 4p. A shell may have gaps between its marks, so its centre is a mean and needn't be a level. Weight in a distant band can pull a mark far out, and the centre too.", "Densities of states are of both spins, and are converged to about 5%, except beside narrow peaks and in dips. Those at the Fermi level are averaged over about 0.1 eV, so beside a steep edge they take in its tail.", "The rest of the states lies in shells that aren't named, such as most elements' outer s, or in no orbital, as between the atoms. Most metals' empty p shells aren't projected on, so their neighbours' counts and shares take in part of that weight.", "These states are calculated without spin–orbit coupling, which would split In 5p and Pt 5d."], "structure": {"cell": {"a": 9.956, "b": 3.988, "c": 7.889, "beta": 126.63}, "sites": [["Pt", "2a", 0, 0, 0], ["Pt", "4i", 0.3413, 0, 0.3042], ["In", "4i", 0.0935, 0, 0.3989], ["Ga", "4i", 0.3262, 0, 0.957]], "relaxed_in": "r²SCAN", "starting_structure": "a calculated one from the Alexandria database"}, "values": {"filled_shells": {"Pt 5d": {"electrons_per_atom": 9.0, "centre_eV": -3.82, "lower_mark_eV": -5.9, "upper_mark_eV": -2.1}, "In 5s": {"electrons_per_atom": 1.1, "centre_eV": -5.76, "lower_mark_eV": -8.9, "upper_mark_eV": -1.2}, "In 5p": {"electrons_per_atom": 1.9, "centre_eV": -4.01, "lower_mark_eV": -8.3, "upper_mark_eV": -0.7}, "Ga 4s": {"electrons_per_atom": 1.1, "centre_eV": -6.97, "lower_mark_eV": -10.2, "upper_mark_eV": -1.7}, "Ga 4p": {"electrons_per_atom": 2.0, "centre_eV": -4.49, "lower_mark_eV": -8.6, "upper_mark_eV": -0.8}}, "states_at_the_fermi_level_per_eV_per_atom": 0.3, "mean_states_per_eV_per_atom_in_ranges_from_the_fermi_level": {"−1.5 to 0 eV": 0.33, "−0.3 to 0 eV": 0.31, "0 to 0.3 eV": 0.29, "0 to 1.5 eV": 0.32}, "shares_at_the_fermi_level_percent": {"Pt 5d": 29, "In 5p": 25, "Ga 4p": 25, "In 5s": 8, "Ga 4s": 6, "the rest": 7}, "states_at_the_fermi_level_per_eV_per_atom_of_its_element": {"Pt 5d": 0.2, "In 5s": 0.084, "In 5p": 0.26, "Ga 4s": 0.057, "Ga 4p": 0.25}}, "ground_state": {"method": "r²SCAN", "program": "our DFT code", "energy_above_hull_meV_per_atom": 67, "magnetic_order": "none"}, "notes_on_the_results": {"notes": ["Within 1.5 eV of the Fermi level the density of states, per eV and atom and averaged over about 0.1 eV, is highest (0.36) at −1.40 eV. Within 1.5 eV of the Fermi level it is lowest (0.26) at the upper end of that range."]}, "run_times": {"this_property": ["Our DFT code, r²SCAN single point with density of states (7 atoms, 10×10×10 k-mesh, 18×18×18 k-mesh for the density of states): 57 s on 16 vCPUs (AMD EPYC)."]}}